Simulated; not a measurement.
{"formula": "GeTe", "space_group": "Pmmn", "property": "effective masses", "method": {"name": "r²SCAN+rVV10 without spin–orbit coupling or phonons, as the bare bands' conductivity masses, averaged over each edge's carriers at 300 K", "program": "The DFT code and BoltzTraP2 26.3.1"}, "notes": ["A carrier's mass is the harmonic mean over directions.", "The distance to the next band is the least at one k-point, among the states within 0.1 eV of the edge.", "Spin–orbit coupling on its heavy atoms can change the masses markedly.", "Coordinates of k are in the reciprocal axes of the conventional cell."], "caution": "Some of these results are doubtful; see the notes after them.", "values": {"electron_mass_mₑ": 0.084, "electron_masses_by_direction_mₑ": {"along b": 0.039, "along a": 0.12, "along c": 0.48}, "electron_density_of_states_mass_mₑ": 0.66, "effective_density_of_conduction_states_at_300_K_per_cm3": 1.3e+19, "conduction_bottom_at": "near k = (0.03, 0.44, 0.5)", "distance_to_the_next_conduction_band_eV": 0.0, "hole_mass_mₑ": 0.063, "hole_masses_by_direction_mₑ": {"along a": 0.039, "along b": 0.054, "along c": 0.28}, "hole_density_of_states_mass_mₑ": 0.14, "effective_density_of_valence_states_at_300_K_per_cm3": 1.3e+18, "valence_top_at": "near k = (0, 0.41, 0.5)", "distance_to_the_next_valence_band_eV": 0.65}, "measured": ["Measured on GeTe (R3m): hole mass 0.3 m_e (2e+20 carriers per cm³, density-of-states)."], "structure": {"origin_choice": 2, "cell": {"a": 4.188, "b": 5.954, "c": 4.285}, "sites": [["Ge", "2a", 0.25, 0.25, 0.1928], ["Te", "2b", 0.25, 0.75, 0.2515]], "relaxed_in": "r²SCAN+rVV10", "starting_structure": "a calculated one from the Alexandria database"}, "ground_state": {"method": "r²SCAN+rVV10", "program": "dft", "energy_above_hull_meV_per_atom": 46, "magnetic_order": "none"}, "notes_on_the_results": {"notes": ["The conduction band comes within 0.02 eV of its bottom at the zone-boundary point k = (0.5, 0.5, 0) too.", "HSE06 puts a band edge in another valley, so the masses may differ from these.", "The gap of these bands, 0.23 eV, is well under HSE06's with spin–orbit coupling, 0.46, so a light band's mass is probably too light.", "The interpolation failed our checks on a uniform k-mesh of 480 points, so these masses are from one of 1,260, with any finer points near the band edges.", "The remaining notes are on the crystal's structure and ground state.", "The crystal lies 46 meV per atom above another structure of this formula, one from Alexandria in space group R-3m, whose strongest bonds, judged by their lengths, form layers.", "Another structure of this formula, one from the Materials Project in space group R3m, lies 21 meV per atom below the crystal.", "In r²SCAN+rVV10, a gap as narrow as this crystal's is often half the real one, or less."], "on_the_method": {"known_error": "These bands' gap is far from HSE06's, which our tests don't cover, and a light band's mass can then be off by a factor of two or more."}}, "run_times": {"this_property": ["r²SCAN+rVV10 single point with band energies, 11 runs (4 atoms, 216 k-points): from 6 s (bands at 2 k-points) to 14 s (bands at 220 k-points) on 4 vCPUs (AMD EPYC), summing to 2.1 min.", "r²SCAN+rVV10 single point with band energies, 2 runs (4 atoms, 216 k-points): 10 s (bands at 764 k-points) and 13 s (bands at 748 k-points) on 16 vCPUs (AMD EPYC).", "BoltzTraP2, band interpolation and Boltzmann transport (4 atoms, 7 bands, 603 irreducible k-points): 12 s on 4 vCPUs (AMD EPYC).", "BoltzTraP2, band interpolation and Boltzmann transport (4 atoms, 7 bands, 1,924 irreducible k-points): 4.4 min on 32 vCPUs (Intel Xeon).", "Together these used 2.6 vCPU-hours."]}}